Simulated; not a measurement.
{"material": "P4/mmm TiAlN₂(110) [rock salt (100)] on P6₃/mmc Hf(10-11)", "family": "joints between two conductors", "design": {"substrate": "Hf", "film": "TiAlN2", "fit": 1}, "method": "One abrupt interface between two stoichiometric slabs in vacuum, at 0 K, with the film strained to the substrate. Indices are on the axes of each space group's standard setting. Each crystal was relaxed beforehand in r²SCAN+rVV10 in VASP. The learned potential PET-MAD ranked its faces and endings, and with D3 chose the arrangement, and but for magnetic metals and some other magnets set the film's thinning and inner displacements and each slab's far face, which DFT holds as they are. r²SCAN+rVV10 in our DFT code (PAW, 480 eV, dipole correction) relaxed up to 6 Å on each side of the interface, and the same atoms of each slab alone, for up to three pairs of endings. The values are those of the pair with the highest work of separation less the cost of its two cuts, which is the potential's less what the bare slabs gain in DFT.", "check_against_measurements": {"summary": "The works were compared with published values for 30 pairs. The 6 pairs of solid elements, whose values rest on estimated surface energies, were 0.27 J/m² off (root mean square), but the 24 of a metal on a carbide, nitride or boride, mostly measured as liquid drops and then raised by 28% (the median by which the solid metals' calculated surface energies exceed their liquids' measured surface tensions), were 1.3 J/m² too high on average, and their differences hardly beat predicting none (1.15 against 1.26 J/m²). The work functions of 41 faces, nearly all of elements, were 0.31 eV off, and 0.11 eV too low on average. Works between other compounds, and the distance, are unchecked. About a fifth of the library was added after this comparison: most of its magnets, ordered alloys and semimetals, every crystal of over 24 atoms, and those with Pr, Nd or a noble gas.", "properties": {"work of separation": {"bar": "missed, with an error in a change of 1.18 J/m², against a bar of 0.45 and 1.44 for predicting no change", "least_change_taken_as_resolved": "1.45 J/m²"}, "contact potential": {"bar": "missed, with an error in a change of 0.41 eV, against a bar of 0.30 and 0.82 for predicting no change", "least_change_taken_as_resolved": "0.45 eV"}}}, "warnings": ["TiAlN₂ is a small ordered cell, which stands for a crystal whose mixed atoms are usually disordered.", "Nothing tests how far the two crystals would react in time, or whether this interface could be grown. Other faces, endings or oxygen contents can give very different values."], "caution": "Some of these results are doubtful; see the notes after them.", "substrate": {"formula": "Hf", "space_group": "P6_3/mmc", "lattice_lengths_A": [3.183, 3.183, 5.022], "face": "(10-11)", "cells_in_the_ending": 1, "outer_planes_before_relaxing": "Hf, Hf at 0.4 Å, Hf at 2.4 Å, Hf at 2.8 Å", "bare_work_function_eV": 4.02}, "film": {"formula": "TiAlN2", "space_group": "P4/mmm", "lattice_lengths_A": [2.923, 2.923, 4.207], "face": "(110)", "cells_in_the_ending": 1, "outer_planes_before_relaxing": "TiAlN₂, TiAlN₂ at 2.1 Å", "on_the_relaxed_bare_face": "each element's outermost atom lies at a depth of 0.0 Å for N, 0.2 Å for Ti and 0.2 Å for Al", "note": "The lattice lengths are the unstrained crystal's, and the bare levels the strained film's.", "bare_work_function_eV": 2.63}, "fit": "3 cells of TiAlN₂(110) on 3 of Hf(10-11), with [1-11] along [2-1-1-3], in 54.7 Å² and 102 atoms; the film is strained by +4.6% and +0.2% in the plane and −1.1% along its normal", "values": {"work_of_separation_J_per_m2": 3.46, "shortest_distance_across_A": 2.15, "contact_potential_eV": -1.39}, "standard_errors": {}, "definitions": {"work_of_separation_J_per_m2": "The energy to part the interface into two relaxed slabs, with the film still strained.", "shortest_distance_across_A": "The shortest distance between an atom of the substrate and one of the film.", "contact_potential_eV": "The film's work function less the substrate's, on the bare faces that join."}, "search": ["the learned potential PET-MAD, with D3's dispersion, relaxed 32 placings, and has a work of separation of 3.59 J/m² for this one", "Hf ends, before relaxing and in one cell of its face, in Hf, Hf at 0.4 Å, Hf at 2.4 Å, Hf at 2.8 Å", "TiAlN₂ ends, before relaxing and in one cell of its face, in TiAlN₂, TiAlN₂ at 2.1 Å", "TiAlN₂'s indices are on its ordered cell's axes, and its (110) is the (100) face of its parent rock salt"], "other_endings": [], "bonding": "shortest distance across 2.15 Å (N–Hf, the film's atom first); contacts within 1.17 times their covalent radii and 0.7 Å of both atoms' shortest: N–Hf 11.0 per nm² at 2.15–2.35 Å, Al–Hf 3.7 per nm² at 2.88–2.90 Å, Ti–Hf 1.8 per nm² at 2.92 Å", "structure": {"cell_A": [[1.591, 5.729, 0.0], [-9.548, 0.0, 0.0], [0.0, 0.0, 35.84]], "symbols": "Hf Hf Hf Hf Hf Hf Hf Hf Hf Hf Hf Hf Hf Hf Hf Hf Hf Hf Hf Hf Hf Hf Hf Hf Hf Hf Hf Hf Hf Hf Al Ti N N Al Ti N N Al Ti N N Al Ti N N Al Ti N N Al Ti N N Al Ti N N Al Ti N N Al Ti N N Al Ti N N Al Ti N N Al Ti N N Al Ti N N Al Ti N N Al Ti N N Al Ti N N Al Ti N N Al Ti N N", "substrate_atoms": 30, "positions_from_the_learned_potential_A": [[-6.36, 1.16, 6.73], [-6.37, 4.31, 7.1], [-4.77, 2.43, 8.98], [-4.78, 5.52, 9.46], [-6.37, 3.73, 11.47], [-4.77, 1.09, 11.87], [-4.86, 4.99, 13.89], [-6.32, 2.29, 14.14], [-4.58, 1.83, 16.64], [-3.7, 4.7, 16.67], [-3.18, 1.16, 6.73], [-3.19, 4.31, 7.1], [-1.59, 2.43, 8.98], [-1.59, 5.52, 9.46], [-3.18, 3.73, 11.47], [-1.59, 1.09, 11.87], [-1.62, 5.28, 14.04], [-2.97, 2.6, 14.26], [-1.56, 0.95, 16.55], [-0.78, 3.84, 16.64], [0.0, 1.16, 6.73], [-0.0, 4.31, 7.1], [-7.95, 2.43, 8.98], [-7.96, 5.52, 9.46], [0.0, 3.73, 11.47], [-7.96, 1.09, 11.87], [-8.03, 4.97, 14.04], [0.09, 2.28, 14.24], [-8.06, 0.27, 16.57], [-7.38, 3.15, 16.7], [-1.55, 1.01, 28.9], [-0.76, 3.88, 28.92], [-2.62, 2.94, 29.11], [0.3, 1.97, 28.92], [0.3, 1.97, 26.94], [-2.62, 2.92, 26.93], [-0.76, 3.88, 26.98], [-1.56, 1.02, 26.92], [-1.55, 1.01, 24.91], [-0.76, 3.88, 24.93], [-2.62, 2.93, 24.91], [0.3, 1.97, 24.92], [0.31, 1.97, 22.89], [-2.62, 2.92, 22.9], [-0.76, 3.88, 22.89], [-1.56, 1.02, 22.91], [-1.56, 1.01, 20.88], [-0.76, 3.88, 20.84], [-2.61, 2.9, 20.87], [0.3, 1.99, 20.89], [0.31, 2.0, 18.82], [-2.61, 2.84, 18.86], [-0.77, 3.87, 18.81], [-1.56, 1.01, 18.92], [-3.67, 4.83, 28.9], [-4.47, 1.97, 28.92], [-6.34, 1.03, 29.11], [-3.42, 0.06, 28.92], [-3.41, 0.06, 26.94], [-6.33, 1.01, 26.93], [-4.47, 1.97, 26.98], [-3.68, 4.84, 26.92], [-3.67, 4.83, 24.91], [-4.47, 1.97, 24.93], [-6.33, 1.02, 24.91], [-3.41, 0.06, 24.92], [-3.41, 0.05, 22.89], [-6.33, 1.02, 22.89], [-4.47, 1.97, 22.89], [-3.68, 4.83, 22.9], [-3.68, 4.82, 20.87], [-4.47, 1.95, 20.83], [-6.33, 1.02, 20.87], [-3.42, 0.04, 20.9], [-3.43, 0.01, 18.79], [-6.34, 1.04, 18.84], [-4.46, 1.91, 18.8], [-3.69, 4.79, 18.94], [-7.38, 2.92, 28.9], [-8.19, 0.06, 28.92], [1.09, 4.84, 29.11], [-5.54, 3.88, 28.92], [-5.53, 3.88, 26.94], [1.1, 4.83, 26.93], [-8.19, 0.06, 26.98], [-7.39, 2.93, 26.92], [-7.39, 2.92, 24.91], [-8.18, 0.06, 24.93], [1.1, 4.84, 24.91], [-5.54, 3.88, 24.92], [-5.53, 3.88, 22.89], [1.1, 4.84, 22.9], [-8.19, 0.08, 22.89], [-7.39, 2.93, 22.9], [-7.38, 2.95, 20.88], [-8.19, 0.09, 20.83], [1.09, 4.86, 20.87], [-5.54, 3.89, 20.9], [-5.53, 3.91, 18.82], [1.09, 4.91, 18.85], [-8.2, 0.14, 18.78], [-7.38, 2.99, 18.95]], "relaxed_positions_A": [[-6.36, 1.16, 6.73], [-6.37, 4.31, 7.1], [-4.77, 2.43, 8.98], [-4.78, 5.52, 9.46], [-6.37, 3.73, 11.47], [-4.77, 1.09, 11.87], [-4.85, 4.98, 13.88], [-6.36, 2.3, 14.15], [-4.63, 1.77, 16.67], [-3.7, 4.63, 16.7], [-3.18, 1.16, 6.73], [-3.19, 4.31, 7.1], [-1.59, 2.43, 8.98], [-1.59, 5.52, 9.46], [-3.18, 3.73, 11.47], [-1.59, 1.09, 11.87], [-1.6, 5.2, 13.95], [-3.01, 2.55, 14.29], [-1.57, 0.93, 16.58], [-0.81, 3.83, 16.65], [0.0, 1.16, 6.73], [-0.0, 4.31, 7.1], [-7.95, 2.43, 8.98], [-7.96, 5.52, 9.46], [0.0, 3.73, 11.47], [-7.96, 1.09, 11.87], [-8.02, 4.99, 14.0], [0.06, 2.29, 14.24], [-8.02, 0.32, 16.58], [-7.38, 3.21, 16.74], [-1.56, 1.01, 28.94], [-0.77, 3.88, 28.95], [-2.63, 2.94, 29.15], [0.29, 1.98, 28.96], [0.29, 1.97, 26.98], [-2.62, 2.93, 26.97], [-0.77, 3.88, 27.02], [-1.57, 1.02, 26.95], [-1.56, 1.01, 24.95], [-0.77, 3.88, 24.97], [-2.63, 2.93, 24.95], [0.29, 1.97, 24.96], [0.3, 1.98, 22.91], [-2.62, 2.91, 22.91], [-0.77, 3.88, 22.92], [-1.56, 1.02, 22.93], [-1.57, 1.01, 20.88], [-0.77, 3.88, 20.84], [-2.62, 2.9, 20.89], [0.3, 1.99, 20.91], [0.3, 2.0, 18.81], [-2.63, 2.86, 18.87], [-0.76, 3.85, 18.81], [-1.57, 1.0, 18.93], [-3.68, 4.83, 28.94], [-4.48, 1.97, 28.95], [-6.34, 1.03, 29.15], [-3.42, 0.07, 28.96], [-3.42, 0.06, 26.98], [-6.34, 1.02, 26.97], [-4.48, 1.97, 27.02], [-3.69, 4.84, 26.95], [-3.68, 4.83, 24.95], [-4.48, 1.97, 24.97], [-6.34, 1.02, 24.95], [-3.42, 0.06, 24.96], [-3.42, 0.05, 22.91], [-6.34, 1.02, 22.9], [-4.48, 1.96, 22.92], [-3.69, 4.83, 22.93], [-3.69, 4.81, 20.89], [-4.48, 1.95, 20.84], [-6.34, 1.02, 20.9], [-3.42, 0.04, 20.91], [-3.43, 0.01, 18.81], [-6.34, 1.03, 18.89], [-4.47, 1.89, 18.81], [-3.7, 4.78, 18.97], [-7.39, 2.92, 28.94], [-8.19, 0.06, 28.95], [1.08, 4.85, 29.15], [-5.55, 3.88, 28.96], [-5.54, 3.88, 26.98], [1.09, 4.84, 26.97], [-8.2, 0.06, 27.02], [-7.4, 2.93, 26.95], [-7.4, 2.92, 24.95], [-8.19, 0.06, 24.97], [1.09, 4.84, 24.95], [-5.54, 3.88, 24.96], [-5.54, 3.89, 22.91], [1.09, 4.85, 22.91], [-8.2, 0.07, 22.92], [-7.4, 2.94, 22.93], [-7.4, 2.96, 20.89], [-8.2, 0.09, 20.83], [1.08, 4.86, 20.9], [-5.54, 3.89, 20.92], [-5.52, 3.89, 18.84], [1.09, 4.9, 18.87], [-8.21, 0.16, 18.78], [-7.38, 3.0, 18.96]], "largest_force_eV_per_A": 0.038}, "notes_on_the_results": {"warnings": ["The joined cell has rearranged, moving an atom of Hf in Hf by 1.4 Å, and another search could end elsewhere."]}, "run_times": ["structure search with the learned potential PET-MAD and D3 (102 atoms): 159 s on 16 vCPUs (AMD EPYC).", "r²SCAN+rVV10 relaxation of a slab in our DFT code, 3 runs (30 to 102 atoms): 54 to 252 s each on 16 vCPUs (AMD EPYC).", "r²SCAN+rVV10 single point of a slab in our DFT code, 3 runs (30 to 102 atoms): 43 to 193 s each on 16 vCPUs (AMD EPYC)."]}